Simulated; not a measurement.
{"formula": "Cs2PbCo3F12", "space_group": "P-1", "property": "relaxed structure and formation energy", "method": {"name": "r²SCAN+U (U = 2.3 eV on Co)", "program": "dft", "known_error": "On oxides and halides with a U in our tests, it missed measured formation enthalpies by 0.03 eV per atom and volumes by 1% on average. Its competing phases and elements may have used any of our builds. Put on one zero, their energies agreed within 0.13 meV per atom in nine of ten, but about one magnetic run in fifty ended in another state."}, "notes": ["A learned potential took the relaxation's first steps, and DFT finished it. No distortion of lower symmetry was looked for, except any that an order of spins or orbitals brings, so the crystal may be unstable against one.", "The values with spin–orbit coupling rest on a further run, with no atom moved and the spins started along c. All the others leave it out. In our tests on four compounds of Pb, formation energies lay 0.12 eV per atom below measured enthalpies on average without the coupling, and 0.03 below with it.", "The hull is built from a list of measured and predicted phases of these elements, in the same method. Most of those were relaxed by a learned potential and then loosely by DFT, which in a few left the potential's cell as it was.", "The energies of the metals with a U, and of O₂, F₂ and Cl₂, each have a shift that is fitted to measured formation enthalpies.", "In our tests on fluorides of Cr and Co, the method favoured the metal's higher valence by about 0.2 eV per metal atom, which bears on the energy above the hull.", "A label such as Co1 counts that element's sites, in the structure's order.", "The formation energy is relative to bcc Cs, fcc Pb, Co's fitted energy and F₂'s fitted energy.", "Our list of phases has no other structure of this formula, so none was compared.", "In our tests on five chlorides and bromides, the gap in r²SCAN with a U was up to 1.5 eV too narrow. We have tested no fluoride, whose gap may be several eV too narrow.", "r²SCAN+U can choose the wrong magnetic order, or give one to a crystal that really has none.", "With a U, an order of the d orbitals can distort a crystal far more than it really does."], "caution": "Some of these results are doubtful; see the notes after them.", "values": {"formation_energy_eV_per_atom": -2.511, "energy_above_hull_meV_per_atom": 11, "band_gap_eV": 0.53, "gap_is_direct": false, "least_direct_gap_eV": 0.55, "density_g_per_cm3": 4.97, "volume_Å3_per_atom": 16.3, "magnetic_order": "ferrimagnetic", "kind_of_order_is_decided_in_this_method": false, "net_moment_μB_per_formula_unit": 3.0, "formation_energy_with_spin_orbit_eV_per_atom": -2.49, "band_gap_with_spin_orbit_eV": 0.53, "dimensions_of_bonding": 3, "is_polar": false, "nearest_neighbours_Å": {"Co–F": 1.85, "Pb–F": 2.38, "Cs–F": 3.0}, "neighbours": {"Cs": "11 F at 3.00 to 3.63 Å [2 more F at 3.74 to 3.79 Å]", "Pb": "8 F at 2.38 to 2.79 Å [PbF₈ hexagonal bipyramid]", "Co1 and Co2": "6 F at 1.85 to 1.97 Å [CoF₆ octahedron, angles 86 to 94°]", "Co3": "6 F (2 at 2.01, 2 at 2.05 and 2 at 2.06 Å) [CoF₆ octahedron, angles 86 to 94°]", "F1": "2 Co at 1.97 Å (141° apart), 1 Pb at 2.79 Å and 1 Cs at 3.43 Å", "F2 and F6": "2 Co at 1.93 to 2.06 Å (141 to 143° apart) and 2 Cs at 3.29 to 3.35 Å", "F3 and F5": "1 Co at 1.85 Å, 1 Pb at 2.58 to 2.59 Å (Co–F–Pb 110°) and 2 Cs at 3.06 to 3.23 Å", "F4": "1 Co at 2.01 Å, 1 Pb at 2.38 Å (Co–F–Pb 120°) and 2 Cs at 3.00 and 3.63 Å"}, "shortest_distances_of_other_pairs_Å": {"Pb–Co": 3.66, "Co–Co": 3.71}, "lowest_mixture_of_other_formulas": [{"formula": "CsCo2F6", "space_group": "Imma", "share_of_atoms": 0.75, "formation_energy_eV_per_atom": -2.489, "structure_is_by_analogy": true}, {"formula": "PbF2", "space_group": "Fm-3m", "share_of_atoms": 0.125, "formation_energy_eV_per_atom": -2.571, "structure_is_from": "the Materials Project"}, {"formula": "Cs2PbF6", "space_group": "P-3m1", "share_of_atoms": 0.125, "formation_energy_eV_per_atom": -2.67, "structure_is_by_analogy": true}], "energy_above_that_mixture_meV_per_atom": 11}, "structure": {"cell": {"a": 7.314, "b": 7.317, "c": 7.54, "alpha": 91.52, "beta": 118.14, "gamma": 119.04}, "sites": [["Cs", "2i", 0.234, 0.3983, 0.6238], ["Pb", "1a", 0, 0, 0], ["Co", "1c", 0, 0.5, 0], ["Co", "1d", 0.5, 0, 0], ["Co", "1f", 0.5, 0, 0.5], ["F", "2i", 0.1626, 0.7535, 0.9167], ["F", "2i", 0.2081, 0.6844, 0.2945], ["F", "2i", 0.2151, 0.4157, 0.0425], ["F", "2i", 0.2785, 0.1114, 0.3761], ["F", "2i", 0.3711, 0.1705, 0.9532], ["F", "2i", 0.385, 0.9099, 0.7033]], "relaxed_in": "r²SCAN+U (U = 2.3 eV on Co)", "before_relaxation": {"source": "a calculated one from the Alexandria database", "space_group": "R-3m", "cell": {"a": 7.598, "c": 18.45}, "sites": [["Cs", "6c", 0, 0, 0.3893], ["Pb", "3a", 0, 0, 0], ["Co", "9d", 0.5, 0, 0.5], ["F", "18h", 0.1294, 0.8706, 0.1639], ["F", "18h", 0.1655, 0.8345, 0.7293]]}}, "notes_on_the_results": {"notes": ["The crystal's relaxation moved far from the starting structure.", "The crystal's relaxation began in space group R-3m with 18 atoms in the primitive cell, and didn't keep that symmetry.", "Through its 8 F, Pb shares edges with 4 Co, and corners with 2 Co. Through their 6 F, Co1 and Co2 each share edges with 2 Pb, and corners with 4 Co (Co–F–Co 141 to 143°). Through its 6 F, Co3 shares corners with 2 Pb and 4 Co (Co–F–Co 141 to 143°). That count leaves out Cs.", "The magnetic order is undecided, since the lowest states are too close to rank with confidence.", "The gap depends on the order: in r²SCAN+U and on the same k-points, another state, with opposed spins and no net moment, has a gap that is 0.08 eV wider.", "Occupations of the d shells' natural orbitals, out of 1 for each spin, with U = 2.3 eV on Co: Co3, majority 1.00 × 4, 0.99 and minority 0.99, 0.98, 0.09, 0.08, 0.03; Co1, majority 1.00 × 3, 0.99 × 2 and minority 1.00, 0.31, 0.20, 0.12, 0.11; Co2, majority 1.00 × 3, 0.99 × 2 and minority 1.00, 0.31, 0.18, 0.14, 0.12.", "The electrons with a U may settle in several states, and this is the lowest that a search found in this cell. The orbitals with a U have less symmetry than the starting structure, and the atoms were free to follow.", "The band gap runs from the top of the valence bands at the zone-boundary point k = (0.5, 0, −0.5) in the minority spin to the bottom of the conduction bands at the zone-boundary point k = (0, 0.5, 0) in the other. The least direct gap within one spin lies at the zone-boundary point k = (0.5, 0, −0.5). Here k is in the reciprocal axes of the conventional cell.", "Spin–orbit coupling changes the gap by at most a third, and on average narrows the direct gaps by under a third of the least one, so the bands are taken not to be inverted by it."]}, "run_times": {"relaxation_and_ground_state": ["The learned potential PET-OMat, first guess at the structure, which DFT may not use (18 atoms): 10 s on 4 vCPUs (Intel Xeon).", "r²SCAN+U single point, 6 runs (18 atoms): from 15 s (48 k-points, light settings) to 72 s (3×3×3 k-mesh, spin-polarised) on 4 vCPUs (Intel Xeon), summing to 3.1 min.", "r²SCAN+U single point, 27 runs (spin-polarised): from 8 s (18 atoms, 48 k-points, light settings) to 56 s (36 atoms, 72 k-points) on 16 vCPUs, summing to 12 min.", "r²SCAN+U search for the lowest filling of the orbitals, 3 runs (18 atoms, spin-polarised, light settings): from 32 s (12 k-points) to 21 min (2×2×2 k-mesh) on 4 vCPUs (Intel Xeon), summing to 42 min.", "r²SCAN+U relaxation, 6 runs (spin-polarised): from 34 s (18 atoms, 5×5×5 k-mesh, 2 steps) to 2.0 min (36 atoms, 32 k-points, 9 steps) on 16 vCPUs (Intel Xeon), summing to 8.3 min.", "r²SCAN+U single point (18 atoms, 3×3×3 k-mesh, spin-polarised): 4.0 min on 4 vCPUs (Intel Xeon).", "r²SCAN+U single point with band energies, 4 runs (18 atoms, spin-polarised): from 14 s (48 k-points, bands at 18 k-points) to 63 s (144 k-points, bands at 259 k-points) on 16 vCPUs (Intel Xeon), summing to 2.3 min.", "r²SCAN+U+SOC single point with band energies, 2 runs (18 atoms, 48 k-points): 43 s (bands at 18 k-points) and 43 s (with a search for the band edges over many further k-points) on 16 vCPUs (Intel Xeon).", "Together these used 9.6 vCPU-hours."]}}